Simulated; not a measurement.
{"formula": "AuCrS2", "space_group": "R-3m", "property": "altermagnetism and spin splitting", "method": {"name": "r²SCAN", "program": "dft", "known_error": "Its classing of a given order agreed with a second analysis for all 137 antiferromagnets in our tests, so it is as sure as the calculated order and structure."}, "notes": ["The values leave out spin–orbit coupling.", "The remaining notes are on the crystal's structure and ground state.", "With spin–orbit coupling a gap in r²SCAN is usually too narrow, so it needn't be nearer the real one than the gap without.", "r²SCAN can choose the wrong magnetic order, or give one to a crystal that really has none."], "caution": "The crystal's structure or ground state is in some doubt; see the notes after the results.", "structure": {"cell": {"a": 3.539, "c": 21.336}, "sites": [["Au", "3a", 0, 0, 0], ["Cr", "3b", 0, 0, 0.5], ["S", "6c", 0, 0, 0.1077]], "relaxed_in": "r²SCAN", "starting_structure": "a measured one from the Crystallography Open Database"}, "values": {"is_altermagnet": false, "largest_spin_moment_within_a_sphere_μB": 2.74}, "ground_state": {"method": "r²SCAN", "program": "dft", "energy_above_hull_meV_per_atom": 0, "magnetic_order": "antiferromagnetic"}, "notes_on_the_results": {"notes": ["In the calculated order, spins are parallel out to 7.08 Å, and opposed in all of the Cr–Cr pairs at 7.40 Å and in all at 8.20 Å. The real crystal's pattern can be another.", "It isn't an altermagnet, since a translation takes one spin's atoms to the other's, which makes the two spins' bands the same at every k-point. None of the orders that were searched is one.", "The remaining notes are on the crystal's structure and ground state.", "Without a U, the gap in r²SCAN of a compound with moments on an open d shell can be several times too narrow."]}}